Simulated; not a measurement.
{"formula": "Li2NpO4", "space_group": "Pnma", "property": "altermagnetism and spin splitting", "method": {"name": "r²SCAN+U (U = 1 eV on Np)", "program": "dft", "known_error": "Its classing of a given order agreed with a second analysis for all 137 antiferromagnets in our tests, so it is as sure as the calculated order and structure."}, "notes": ["In the calculated order, spins are opposed in all of the Np–Np pairs at 3.95 Å and in none at 5.10 Å. The real crystal's pattern can be another.", "The values leave out spin–orbit coupling.", "The remaining notes are on the crystal's structure and ground state.", "The moments on neptunium are the spins alone, without the orbital moment, which opposes the spin and is usually as large or larger. The real moments on neptunium, and their order, may be quite different, or they may vanish.", "With spin–orbit coupling a gap in r²SCAN+U is usually too narrow, so it needn't be nearer the real one than the gap without.", "r²SCAN+U can choose the wrong magnetic order, or give one to a crystal that really has none."], "caution": "Some of these results are doubtful; see the notes after them.", "values": {"is_altermagnet": false, "largest_spin_moment_within_a_sphere_μB": 0.94, "best_other_order_less_best_altermagnet_meV_per_magnetic_atom": -0.4}, "structure": {"cell": {"a": 10.422, "b": 6.024, "c": 5.097}, "sites": [["Li", "4a", 0, 0, 0], ["Li", "4c", 0.0756, 0.25, 0.4586], ["Np", "4c", 0.2609, 0.25, 0.0121], ["O", "4c", 0.1029, 0.25, 0.8244], ["O", "4c", 0.4117, 0.25, 0.2163], ["O", "8d", 0.1633, 0.0127, 0.2647]], "relaxed_in": "r²SCAN+U (U = 1 eV on Np)", "starting_structure": "a guess, made by putting other elements into another crystal's structure, and relaxing or resizing it with learned potentials"}, "ground_state": {"method": "r²SCAN+U", "program": "dft", "energy_above_hull_meV_per_atom": 0, "magnetic_order": "antiferromagnetic"}, "notes_on_the_results": {"notes": ["It isn't an altermagnet, since an inversion takes one spin's atoms to the other's, which makes the two spins' bands the same at every k-point. Of the orders that were searched, the best altermagnet lies within 0.5 meV per Np of it, which is too close to rank. That compares the best order of each sort on the structure and k-points of the search's rougher runs, and so leaves out what each gains by relaxing."]}}